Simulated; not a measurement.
{"formula": "Y2CoNi", "space_group": "Amm2", "property": "orbital make-up of the electronic states", "method": {"name": "r²SCAN, with Löwdin's projections of the states", "program": "our DFT code", "known_error": "In our tests on 61 crystals, our DFT code and VASP agreed within 0.05 eV on a centre and 1 point on a share nine times in ten, but another choice of orbitals often changes a share by 10 to 60% of itself, and typically moves a centre by 0.1 eV, or by 0.3 for an early metal's d and 0.7 for a metal's p."}, "notes": ["Our DFT code projects the states on free atoms' orbitals, made orthogonal by Löwdin's method, and our own script averages over energy, so counts and shares are approximate.", "A shell's centre is the mean energy of the middle 80% of its filled states, over all its element's atoms, and its marks are the means around their 10% and 90% points. Its count includes its share of the bonds, so a formally empty shell has one too.", "Energies are from the Fermi level, and states are counted down to −12 eV, or −17 for Y 4d. A shell may have gaps between its marks, so its centre is a mean and needn't be a level. Weight in a distant band can pull a mark far out, and the centre too.", "Densities of states are of both spins, and are converged to about 5%, except beside narrow peaks and in dips. Those at the Fermi level are averaged over about 0.1 eV, so beside a steep edge they take in its tail.", "The rest of the states lies in shells that aren't named, such as most elements' outer s, or in no orbital, as between the atoms. Most metals' empty p shells aren't projected on, so their neighbours' counts and shares take in part of that weight.", "The d shell of Y is wide enough to take in part of the neighbours' states, so its weight in the filled states and at the Fermi level can be too high.", "The remaining notes are on the crystal's structure and ground state.", "r²SCAN puts the magnetic metals Cr, Fe and Co too low in energy beside many of their compounds, so one that has been made can seem unstable, most of all where that element is among its competing phases.", "r²SCAN can give a metal moments that are too large, or that the real one lacks, and can choose the wrong order."], "values": {"filled_shells": {"Y 4d": {"electrons_per_atom": 2.1, "centre_eV": -1.9, "lower_mark_eV": -3.6, "upper_mark_eV": -0.4}, "Co 3d": {"electrons_per_atom": 7.8, "centre_eV": -2.2, "lower_mark_eV": -3.4, "upper_mark_eV": -0.9}, "Ni 3d": {"electrons_per_atom": 8.9, "centre_eV": -2.01, "lower_mark_eV": -3.0, "upper_mark_eV": -1.1}}, "states_at_the_fermi_level_per_eV_per_atom": 0.61, "mean_states_per_eV_per_atom_in_ranges_from_the_fermi_level": {"−1.5 to 0 eV": 1.2, "−0.3 to 0 eV": 0.55, "0 to 0.3 eV": 0.75, "0 to 1.5 eV": 1.1}, "shares_at_the_fermi_level_percent": {"Y 4d": 47, "Co 3d": 19, "Ni 3d": 13, "the rest": 21}, "states_at_the_fermi_level_per_eV_per_atom_of_its_element": {"Y 4d": 0.57, "Co 3d": 0.46, "Ni 3d": 0.31}}, "structure": {"cell": {"a": 3.879, "b": 3.838, "c": 11.124}, "sites": [["Y", "2a", 0, 0, 0], ["Y", "2b", 0.5, 0, 0.2811], ["Co", "2a", 0, 0, 0.6992], ["Ni", "2b", 0.5, 0, 0.573]], "relaxed_in": "r²SCAN", "starting_structure": "a calculated one from the Alexandria database"}, "ground_state": {"method": "r²SCAN", "program": "our DFT code", "energy_above_hull_meV_per_atom": 47, "magnetic_order": "antiferromagnetic"}, "notes_on_the_results": {"notes": ["Within 1.5 eV of the Fermi level the density of states, per eV and atom and averaged over about 0.1 eV, is highest (2.06) at −1.20 eV. Within 1.5 eV of the Fermi level it is lowest (0.53) at −0.15 eV."]}, "run_times": {"this_property": ["Our DFT code, r²SCAN single point with density of states (16 atoms, 243 k-points, 867-point k-mesh for the density of states, spin-polarised): 5.9 min on 16 vCPUs (AMD EPYC)."]}}